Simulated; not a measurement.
{"formula": "C5H8N6O", "space_group": "P-1", "property": "spin–orbit splittings at the band edges", "method": {"name": "r²SCAN with spin–orbit coupling", "program": "dft", "known_error": "In our tests on 11 semiconductors with no atom heavier than tellurium, r²SCAN's split-off energies were typically 5% under the measured ones (in Carrier and Wei, arXiv:cond-mat/0403409), while its gaps are usually too narrow, and its spin splittings have had only one test against measurement (Sakano et al., arXiv:1205.3005)."}, "notes": ["The bands, and so the gap, were made self-consistent with spin–orbit coupling, with no atom moved.", "The crystal has an inversion, which with time reversal keeps every level twofold, so no band's spins are split.", "Coordinates of k are in the reciprocal axes of the conventional cell.", "The remaining notes are on the crystal's structure and ground state.", "In a crystal of molecules, the gap in r²SCAN+rVV10 was typically 35 to 45% narrower than by G₀W₀ in our tests."], "caution": "The crystal's structure or ground state is in some doubt; see the notes after the results.", "structure": {"cell": {"a": 7.133, "b": 6.807, "c": 7.424, "alpha": 98.71, "beta": 96.86, "gamma": 104.2}, "sites": [["C", "2i", 0.0187, 0.243, 0.4542], ["C", "2i", 0.0906, 0.7545, 0.3997], ["C", "2i", 0.1373, 0.2036, 0.2051], ["C", "2i", 0.1878, 0.4655, 0.7899], ["C", "2i", 0.2142, 0.3554, 0.4961], ["H", "2i", 0.156, 0.1595, 0.0638], ["H", "2i", 0.1718, 0.5967, 0.0498], ["H", "2i", 0.2664, 1.0143, 0.8024], ["H", "2i", 0.3436, 0.9469, 0.5474], ["H", "2i", 0.3524, 0.8683, 0.3138], ["H", "2i", 0.3938, 0.6857, 0.9771], ["H", "2i", 0.3798, 0.2301, 0.772], ["H", "2i", 0.4309, 0.3936, 0.3185], ["O", "2i", 0.401, 0.1051, 0.8087], ["N", "2i", 0.0024, 0.6413, 0.2338], ["N", "2i", 0.027, 0.852, 0.7295], ["N", "2i", 0.267, 0.5735, 0.9612], ["N", "2i", 0.2794, 0.8589, 0.4224], ["N", "2i", 0.288, 0.3283, 0.3356], ["N", "2i", 0.3081, 0.4665, 0.6619]], "relaxed_in": "r²SCAN+rVV10", "starting_structure": "a measured one from the Crystallography Open Database"}, "values": {"r²SCAN_gap_without_the_coupling_eV": 3.38, "r²SCAN_gap_with_the_coupling_eV": 3.38, "valence_top_at": "zone-boundary point k = (0, 0.5, −0.5)", "conduction_bottom_at": "near k = (0.04, 0.13, 0.21)", "valence_spin_splitting_meV": 0, "valence_spin_splitting_coefficient_α_eV_Å": 0, "conduction_spin_splitting_meV": 0, "conduction_spin_splitting_coefficient_α_eV_Å": 0}, "ground_state": {"method": "r²SCAN+rVV10", "program": "dft", "energy_above_hull_meV_per_atom": 79, "magnetic_order": "none"}, "notes_on_the_results": {"notes": ["Without the coupling, neither edge is a threefold level that lies clear of the other bands, so no split-off energy is given.", "The remaining notes are on the crystal's structure and ground state.", "Learned potentials relaxed some other structures of this formula and put them higher, and DFT didn't calculate them, so one may still be lower."]}, "run_times": {"this_property": ["r²SCAN single point, 2 runs (40 atoms): 5 s (36 k-points) and 13 s (144 k-points) on 16 vCPUs (AMD EPYC).", "r²SCAN single point with band energies, 3 runs (40 atoms, 36 k-points): from 9 s (bands at 52 k-points) to 20 s (bands at 30 k-points) on 16 vCPUs, summing to 40 s.", "r²SCAN+SOC single point with band energies (40 atoms, 36 k-points, with a search for the band edges over many further k-points): 15 s on 16 vCPUs (AMD EPYC).", "Together these used 19 vCPU-minutes."]}}